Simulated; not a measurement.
{"formula": "SnTa3Te6", "space_group": "P6_3/mcm", "property": "relaxed structure and formation energy", "method": {"name": "r²SCAN+rVV10", "program": "dft"}, "notes": ["A learned potential took the relaxation's first steps, and DFT finished it. No distortion of lower symmetry was looked for, except any that an order of spins or orbitals brings, so the crystal may be unstable against one.", "The values with spin–orbit coupling rest on a further run, with no atom moved. All the others leave it out.", "The hull is built from a list of measured and predicted phases of these elements, in the same method. Most of those were relaxed by a learned potential and then loosely by DFT, which in a few left the potential's cell as it was.", "In our tests the cohesive energies of 22 transition metals missed by 0.4 eV per atom on average, and a compound carries its elements' errors in proportion.", "The states at the Fermi level are averaged over about 0.1 eV.", "A label such as Ta1 counts that element's sites, in the structure's order.", "The formation energy is relative to grey Sn, bcc Ta and trigonal Te.", "Our list of phases has no other structure of this formula, so none was compared."], "structure": {"cell": {"a": 6.443, "c": 15.98}, "sites": [["Sn", "2b", 0, 0, 0], ["Ta", "2a", 0, 0, 0.25], ["Ta", "4c", "1/3", "2/3", 0.25], ["Te", "12k", 0.3382, 0, 0.1382]], "relaxed_in": "r²SCAN+rVV10", "before_relaxation": {"source": "a guess, made by putting other elements into another crystal's structure, and relaxing or resizing it with learned potentials", "space_group": "P6_3/mcm", "cell": {"a": 6.516, "c": 16.222}, "sites": [["Sn", "2b", 0, 0, 0], ["Ta", "2a", 0, 0, 0.25], ["Ta", "4c", "1/3", "2/3", 0.25], ["Te", "12k", 0.337, 0, 0.14]]}}, "values": {"formation_energy_eV_per_atom": -0.324, "energy_above_hull_meV_per_atom": 73, "cohesive_energy_eV_per_atom": 4.67, "band_gap_eV": 0.0, "states_at_fermi_level_per_eV_per_atom": 0.38, "unenhanced_sommerfeld_coefficient_mJ_per_K2_per_mol_of_atoms": 0.9, "density_g_per_cm3": 8.25, "volume_Å3_per_atom": 28.73, "magnetic_order": "none", "formation_energy_with_spin_orbit_eV_per_atom": -0.315, "band_gap_with_spin_orbit_eV": 0.0, "states_at_fermi_level_with_spin_orbit_per_eV_per_atom": 0.38, "dimensions_of_bonding": 3, "is_polar": false, "nearest_neighbours_Å": {"Ta–Te": 2.78, "Sn–Te": 3.1}, "neighbours": {"Sn": "6 Te at 3.10 Å", "Ta1": "6 Te at 2.82 Å [TaTe₆ trigonal prism]", "Ta2": "6 Te at 2.78 Å [TaTe₆ trigonal prism]", "Te": "3 Ta (2 at 2.78 and 1 at 2.82 Å) and 1 Sn at 3.10 Å"}, "shortest_distances_of_other_pairs_Å": {"Ta–Ta": 3.72, "Sn–Ta": 3.99}, "lowest_mixture_of_other_formulas": [{"formula": "SnTa2Te4", "space_group": "P2_1/c", "share_of_atoms": 0.7, "formation_energy_eV_per_atom": -0.383, "structure_is_by_analogy": true}, {"formula": "TaTe2", "space_group": "C2/m", "share_of_atoms": 0.3, "formation_energy_eV_per_atom": -0.428, "structure_is_from": "the Materials Project"}], "energy_above_that_mixture_meV_per_atom": 73}, "notes_on_the_results": {"notes": ["Through its 6 Te, Sn shares faces with 2 Ta, and corners with 12 Ta. Through its 6 Te, Ta1 shares faces with 2 Sn, and edges with 6 Ta. Through its 6 Te, Ta2 shares edges with 6 Ta, and corners with 6 Sn.", "The relaxed crystal is itself among the listed phases, one built by analogy with a form of SnTa₃S₆.", "No lower state came from starting with parallel or opposed spins."], "on_the_method": {"known_error": "On compounds with a large volume per atom in our tests, it missed measured formation enthalpies by 0.06 eV per atom and volumes by 1.7% on average. Its competing phases and elements may have used any of our builds. Put on one zero, their energies agreed within 0.13 meV per atom in nine of ten, but about one magnetic run in fifty ended in another state."}}, "run_times": {"relaxation_and_ground_state": ["The learned potential PET-MAD, first guess at the structure, which DFT may not use (20 atoms): 18 s on 4 vCPUs (AMD EPYC).", "r²SCAN+rVV10 single point (20 atoms, 32 k-points, spin-polarised): 64 s on 4 vCPUs (Intel Xeon).", "r²SCAN+rVV10 single point, 11 runs: from 11 s (20 atoms, 108 k-points, light settings) to 62 s (40 atoms, 54 k-points, spin-polarised, light settings) on 16 vCPUs, summing to 5.3 min.", "r²SCAN+rVV10 relaxation (20 atoms, 108 k-points, 5 steps): 22 s on 16 vCPUs (Intel Xeon).", "r²SCAN+rVV10 single point with band energies (20 atoms, 108 k-points, bands at 60 k-points): 15 s on 16 vCPUs (AMD EPYC).", "r²SCAN+rVV10 single point with density of states (20 atoms, 50 k-points, 400-point k-mesh for the density of states): 9 s on 16 vCPUs (AMD EPYC).", "r²SCAN+rVV10+SOC single point with density of states (20 atoms, 50 k-points, 400-point k-mesh for the density of states): 31 s on 16 vCPUs (AMD EPYC).", "Together these used 1.9 vCPU-hours."]}}